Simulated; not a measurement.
{"formula": "Hf2Co3CuAl2", "space_group": "P3m1", "property": "magnetic moments under pressure", "method": {"name": "r²SCAN, from cells of slightly less and more volume with the shape and atoms relaxed, at 0 K", "program": "dft", "known_error": "In our tests of r²SCAN on three strongly magnetic metals, the net moment's fall with pressure was within 12% of the measured one in two of them, but three times too small in YFe₂, and in 29 crystals whose d ln m/d ln V was 1 or more, another meta-GGA found no magnetic order in half, and typically differed by a factor of two in the rest."}, "notes": ["The values leave out spin–orbit coupling.", "The remaining notes are on the crystal's structure and ground state.", "r²SCAN puts the magnetic metals Cr, Fe and Co too low in energy beside many of their compounds, so one that has been made can seem unstable, most of all where that element is among its competing phases.", "r²SCAN can give a metal moments that are too large, or that the real one lacks, and can choose the wrong order."], "values": {"log_moment_slope_with_log_volume": 2.37, "hydrostatic_bulk_modulus_GPa": 143}, "structure": {"cell": {"a": 4.133, "c": 7.885}, "sites": [["Hf", "1a", 0, 0, 0], ["Hf", "1b", "1/3", "2/3", 0.4832], ["Co", "1a", 0, 0, 0.3411], ["Co", "1a", 0, 0, 0.6444], ["Co", "1b", "1/3", "2/3", 0.1488], ["Cu", "1b", "1/3", "2/3", 0.8265], ["Al", "1c", "2/3", "1/3", 0.2348], ["Al", "1c", "2/3", "1/3", 0.7317]], "relaxed_in": "r²SCAN", "starting_structure": "a calculated one from the Open Quantum Materials Database"}, "ground_state": {"method": "r²SCAN", "program": "dft", "energy_above_hull_meV_per_atom": 130, "magnetic_order": "antiferromagnetic"}, "notes_on_the_results": {"notes": ["With 2% less and more volume (steps of 0.02 in ln V), and the shape and atoms relaxed, in the same magnetic order, the pressure changes by +2.98 and −2.74 GPa, which is a bulk modulus of 143 GPa. Each 1% of volume changes a by 0.34% and c by 0.33%.", "The integral of the spin density's size, which is 0.55 μB per atom, changes by −4.93% when squeezed and by +4.55% when stretched, so d ln m/d ln V is 2.37."]}, "run_times": {"this_property": ["r²SCAN relaxation in a fixed cell, 7 runs (16 atoms, 384 k-points, spin-polarised): from 52 s (3 steps) to 3.7 min (4 steps) on 16 vCPUs, summing to 17 min."]}}